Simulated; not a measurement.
{"formula": "MnFe2Ru", "space_group": "F-43m", "property": "Bader charges", "method": {"name": "r²SCAN, with Bader's analysis of the density", "program": "our DFT code", "known_error": "In our tests on over 100 crystals, our DFT code's and VASP's mean charges of an element differed by 0.01 e in the median, and by about 0.3 e at most, in perchlorates, where our DFT code's match a calculation with all the electrons."}, "notes": ["Sites are numbered by element in the order of the structure's list, and are given only where an element's atoms differ by 0.05 e or more.", "A Bader charge is not an oxidation state: in a salt it's usually smaller, and in an alloy it also counts how the atoms share the space.", "Our own script averages the atoms' charges, and gives any maximum of the density on a bond between two like atoms of a non-metal or metalloid to those atoms.", "Electrons between the atoms, as in an electride, count as an atom's unless the density has a maximum there.", "The remaining notes are on the crystal's structure and ground state.", "r²SCAN puts the magnetic metals Cr, Fe and Co too low in energy beside many of their compounds, so one that has been made can seem unstable, most of all where that element is among its competing phases.", "r²SCAN can give a metal moments that are too large, or that the real one lacks, and can choose the wrong order."], "caution": "The crystal's structure or ground state is in some doubt; see the notes after the results.", "values": {"mean_charges_e": {"Mn": 0.52, "Fe": 0.19, "Ru": -0.9}, "charges_of_unlike_sites_e": {"Fe1": 0.3, "Fe2": 0.08}, "mean_basin_volumes_Å3": {"Mn": 10.7, "Fe": 11.6, "Ru": 17.5}}, "structure": {"cell": {"a": 5.903}, "sites": [["Mn", "4a", 0, 0, 0], ["Fe", "4b", 0.5, 0.5, 0.5], ["Fe", "4c", 0.25, 0.25, 0.25], ["Ru", "4d", 0.75, 0.75, 0.75]], "relaxed_in": "r²SCAN", "starting_structure": "a calculated one from the Alexandria database"}, "ground_state": {"method": "r²SCAN", "program": "our DFT code", "energy_above_hull_meV_per_atom": 120, "magnetic_order": "antiferromagnetic"}, "notes_on_the_results": {"notes": ["The remaining notes are on the crystal's structure and ground state.", "The crystal's relaxation moved far from the starting structure.", "The crystal's relaxation began in space group I-4m2 with 4 atoms in the primitive cell, and ended within 0.03 Å of the higher symmetry of space group F-43m.", "In its magnetic order, a distortion strains the crystal by up to 1.5% and shifts atoms by up to 0.03 Å, which is averaged out in the structure that is given."]}, "run_times": {"this_property": ["Our DFT code, r²SCAN single point with Bader charges (8 atoms, 864 k-points, spin-polarised): 75 s on 16 vCPUs (Intel Xeon)."]}}